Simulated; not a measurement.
{"material": "amorphous Ta₂O₅", "defect": "In in place of Ta", "method": "These results are calculated by density functional theory, in the hybrid HSE06 unless a key names another functional. The film is modelled by 6 periodic cells, with no surface, which were chosen from 8 for a low energy and a wide gap. First the learned potential PET-MAD-S 1.6 quenched them from the melt at about 70 K/ps, with springs to keep hot anions from pairing. r²SCAN then aged each by keeping whichever of over 100 local disturbances lowered it, and r²SCAN+rVV10 relaxed it to zero stress. Plain r²SCAN then relaxed its atoms once more. Each site is a random Ta atom of a cell. The film only relaxes about the defect, and isn't melted or annealed with it, so an impurity that was there during growth may be bonded otherwise. Our plane-wave PAW DFT code relaxed each charge at fixed volume and spin, first in r²SCAN (500 eV) from distorted starts and from the neighbouring charges' structures, and then in HSE06 (450 eV) from the best of those, at Γ. Spin–orbit coupling and zero-point motion are left out. Charged cells have Kumagai and Oba's correction, and vertical levels that of Gake et al., both in our own code, with the film's dielectric constants from perturbation theory in r²SCAN, at Γ in one to three of its cells.", "known_error": "In our tests, mostly on vacancies, H and main-group guests in oxides and nitrides, a site's thermodynamic level in HSE06 moved by 0.05 eV in VASP at the same structures (root mean square), by 0.2 in a cell four times as large, and by 0.2 with 60% more starts, which moved a mean of six sites by 0.1. Most hardly moved, and a few by 1 eV or more. Those starts moved HSE06's vertical levels by 0.4 eV, and formation energies in both HSE06 and r²SCAN by 0.2, apart from two sites in Si₃N₄. Where we compared them, HSE06's gaps of such cells lay from about 1.5 eV under measured ones (SiO₂ and AlN) to about 1 over (Nb₂O₅), so whether a level near an edge is in a real film's gap isn't settled.", "check_against_measurements": "In HSE06, eleven vertical levels in amorphous oxides were 0.9 eV from measured absorption, photoemission and detrapping energies (root mean square), which misses our bar of 0.6, though an absorption also has the attraction that these leave out. The error in a change was 1.2 eV, against 2.1 for predicting none. HSE06's thermodynamic levels in two silicate glasses failed against redox potentials in melts: under 80% of pairs were in order, and changes were worse than predicting none. A melt compensates each charge and these cells don't, and the errors follow the defect's charge, by about 1 eV for each unit.", "definitions": "A level is the Fermi level at which two relaxed charges are equal in energy, whatever barrier lies between them. A vertical level keeps the atoms of its first charge, and has no attraction between electron and hole. Each method's edges are its own highest filled and lowest empty levels of the same cell with nothing added. They can be tail states, and they and the film's own traps can lie on the miscoordinated atoms that a fast quench leaves. U is the level at which a charge gains an electron less that at which it loses one. It is given only at sites where every carrier is on or beside the defect, and the spin on the In changes in both steps with no bond between anions made or broken, so its mean needn't be the difference of the mean levels. A carrier counts as spread if under about half of it lies in a sphere of 15 atoms' volume. So small a cell can't hold a shallow, hydrogen-like state. A state with no unpaired electron is spin-restricted. Each method has its own state of each charge, which is the lowest that it found, except that one with a spread carrier has to be 0.7 eV lower to count, and one with a carrier trapped elsewhere 0.5 eV. Charges that weren't tried can be lower, as the film itself can trap further carriers. A bond is any contact within 0.45 Å of the covalent radii's sum that no third atom bridges at over 80°. Formation energies have the Fermi level at the method's own valence edge, and exchange atoms with tetragonal In and bcc Ta. They leave out what the glass itself gained, where undoing the defect shows a gain. If the In held all the change, its formal valence would be the charge plus 5. An atom's spin or share is that in its Voronoi cell.", "charges_tried": ["0", "−1", "−2", "−3", "−4"], "site": "2 of 6", "place_angstrom": [7.32, 11.47, 8.37], "bonds_of_the_Ta_that_was_there_in_r2scan": "O at 1.83, O at 1.90, O at 1.95, O at 2.04, O at 2.08, O at 2.20 Å", "the_host_cells_atoms_by_number_of_bonds_in_r2scan": {"O": {"2": 39, "3": 36}, "Ta": {"5": 3, "6": 19, "7": 7, "8": 1}}, "structure_before_relaxing_made_from_the_r2scan_host": {"lattice_angstrom": [[10.972, 0.326, 0.178], [0.326, 10.692, 0.306], [0.178, 0.302, 11.403]], "positions_angstrom": {"O1": [9.12, 1.11, 5.41], "O2": [6.64, 9.66, 9.04], "O3": [6.94, 6.23, 7.43], "O4": [2.41, 11.3, 6.2], "O5": [-0.69, 6.85, 5.86], "O6": [0.71, 10.57, 8.87], "O7": [4.7, 2.61, 10.35], "O8": [5.0, 7.22, 8.99], "O9": [5.05, 10.96, 4.93], "O10": [4.13, 5.21, 5.41], "O11": [1.78, 2.2, 9.85], "O12": [7.24, 2.14, 0.61], "O13": [6.12, 8.64, 3.87], "O14": [2.3, 6.56, 7.61], "O15": [3.1, 6.68, 10.69], "O16": [1.21, -0.17, 0.06], "O17": [9.2, 5.9, 4.28], "O18": [11.85, 8.94, 10.78], "O19": [10.72, 2.73, 11.84], "O20": [6.11, 3.66, 3.48], "O21": [3.36, 7.73, 4.37], "O22": [10.75, 1.38, 3.61], "O23": [0.74, 7.41, 3.54], "O24": [1.09, 4.45, 0.43], "O25": [10.9, 8.22, 8.24], "O26": [6.83, 5.93, 4.72], "O27": [7.34, 10.65, 6.46], "O28": [9.76, 2.86, 9.66], "O29": [2.49, 4.42, 9.53], "O30": [5.36, 8.13, 11.57], "O31": [5.08, 6.54, 2.51], "O32": [4.83, 9.87, 7.11], "O33": [9.37, 0.71, 1.64], "O34": [8.5, 4.32, 6.14], "O35": [7.92, 8.31, 6.05], "O36": [9.06, 9.84, 4.25], "O37": [0.17, 4.16, 8.31], "O38": [1.68, 2.04, 1.8], "O39": [10.62, 2.53, 6.91], "O40": [9.73, 5.13, 11.0], "O41": [7.64, 4.14, 8.94], "O42": [5.32, 7.67, 6.09], "O43": [-1.21, 10.54, 10.7], "O44": [2.3, 7.06, 1.43], "O45": [9.37, 5.84, 7.84], "O46": [1.03, 5.11, 5.94], "O47": [9.27, 8.24, 10.52], "O48": [0.05, 4.51, 2.79], "O49": [8.17, 2.11, 7.61], "O50": [3.13, 0.96, 8.37], "O51": [4.05, 9.06, 2.14], "O52": [7.53, 6.54, 10.31], "O53": [1.52, 9.93, 2.88], "O54": [2.13, 5.14, 3.78], "O55": [3.35, 3.11, 3.4], "O56": [2.87, 3.1, 7.06], "O57": [10.34, 6.9, 1.13], "O58": [4.72, 1.64, 1.7], "O59": [1.23, 2.74, 4.7], "O60": [5.44, 5.37, 10.97], "O61": [3.26, 9.29, 9.56], "O62": [6.61, 10.23, 1.36], "O63": [3.38, 4.55, 1.39], "O64": [5.05, 10.72, 10.9], "O65": [4.38, 2.5, 5.35], "O66": [4.72, 4.62, 8.47], "O67": [7.19, 1.25, 9.94], "O68": [7.52, 7.62, 1.45], "O69": [7.94, 5.13, 1.75], "O70": [11.21, 10.17, 6.13], "O71": [0.66, 6.06, 9.71], "O72": [6.82, 1.14, 3.43], "O73": [8.72, 3.01, 3.49], "O74": [9.09, 10.19, 8.16], "O75": [5.35, 1.66, 7.69], "Ta76": [2.46, 8.34, 2.86], "Ta77": [4.45, 6.31, 12.17], "Ta78": [7.82, 4.61, 3.48], "Ta79": [5.12, 9.08, 9.89], "Ta80": [0.24, 5.82, 4.24], "Ta81": [0.33, 6.09, 7.58], "Ta82": [2.77, 3.79, 5.21], "Ta83": [5.98, 8.61, 1.94], "Ta84": [0.95, 6.64, -0.04], "Ta85": [8.39, 6.34, 6.15], "Ta86": [1.78, 3.88, 2.24], "Ta87": [0.42, 0.71, 1.55], "Ta88": [5.6, 1.16, 0.05], "Ta89": [11.29, 4.23, 10.46], "Ta90": [8.83, 1.56, -0.27], "Ta91": [9.37, 9.85, 6.15], "Ta92": [8.78, 6.74, 11.74], "Ta93": [8.68, 1.03, 3.46], "Ta94": [0.26, 1.14, 5.36], "Ta95": [10.26, 9.46, 9.58], "Ta96": [5.11, 2.06, 3.51], "Ta97": [3.45, 2.87, 8.94], "Ta98": [3.45, 6.04, 8.92], "Ta99": [6.5, 5.53, 9.11], "Ta100": [6.09, 9.38, 5.7], "Ta101": [3.84, 0.93, 6.44], "Ta102": [4.97, 6.63, 4.59], "Ta103": [2.15, 10.82, 9.91], "Ta104": [9.28, 3.69, 7.79], "In105": [7.32, 11.47, 8.37]}}, "gap_in_hse06_ev": 4.84, "gap_in_r2scan_ev": 3.73, "levels": [{"charges": "0/−1", "above_valence_edge_in_hse06_ev": 1.81, "below_conduction_edge_in_hse06_ev": 3.04, "above_valence_edge_in_r2scan_ev": 0.91, "notes_on_hse06": ["Here the spin changes on the atoms beside the In, and hardly on the In itself."]}, {"charges": "−1/−2", "above_valence_edge_in_hse06_ev": 1.47, "below_conduction_edge_in_hse06_ev": 3.37, "above_valence_edge_in_r2scan_ev": 0.75, "notes_on_hse06": ["Here the spin changes on the atoms beside the In, and hardly on the In itself."]}, {"charges": "−2/−3", "above_valence_edge_in_hse06_ev": 4.72, "below_conduction_edge_in_hse06_ev": 0.13, "above_valence_edge_in_r2scan_ev": 3.9, "notes_on_hse06": ["Here a carrier lies mainly on the film's atoms beyond the defect's first neighbours at charge −3, in a trap that the film has anyway or that the defect made."]}, {"charges": "−3/−4", "above_valence_edge_in_hse06_ev": 4.53, "below_conduction_edge_in_hse06_ev": 0.32, "above_valence_edge_in_r2scan_ev": 3.71, "notes_on_hse06": ["Here a carrier lies mainly on the film's atoms beyond the defect's first neighbours at charge −3, in a trap that the film has anyway or that the defect made."]}, {"charges": "0/−2", "above_valence_edge_in_hse06_ev": 1.64, "below_conduction_edge_in_hse06_ev": 3.2, "above_valence_edge_in_r2scan_ev": 0.83}, {"charges": "−2/−4", "above_valence_edge_in_hse06_ev": 4.62, "below_conduction_edge_in_hse06_ev": 0.22, "above_valence_edge_in_r2scan_ev": 3.81}], "vertical_levels": [{"from_charge": "−1", "to_charge": "−2", "above_valence_edge_in_hse06_ev": 3.39, "below_conduction_edge_in_hse06_ev": 1.45}, {"from_charge": "−4", "to_charge": "−3", "above_valence_edge_in_hse06_ev": 3.02, "below_conduction_edge_in_hse06_ev": 1.82}], "states_in_hse06": [{"charge": "0", "unpaired_electrons": 0, "carriers": "on or beside the defect", "lowest_of_the_charges_tried_at_fermi_levels": "below 1.64 eV", "formation_energy_in_r2scan_ev": 7.54, "bonds_of_the_added_In": "O at 2.07, O at 2.12, O at 2.14, O at 2.15, O at 2.24, O at 2.26 Å", "new_bonds_between_anions": ["O41–O49 at 1.43 Å"], "other_minima": [{"uncorrected_energy_over_this_in_hse06_ev": 0.83, "unpaired_electrons": 2}], "unpaired_electrons_tried_in_either_method": [0, 2], "starts": {"HSE06": 3, "r²SCAN": 18}, "largest_force_ev_per_angstrom": 0.022, "relaxed_positions_of_atoms_that_moved_over_0.15_angstrom": {"O2": [6.55, 9.45, 9.01], "O7": [4.64, 2.47, 10.41], "O8": [4.97, 7.0, 9.07], "O14": [2.39, 6.47, 7.51], "O15": [3.2, 6.63, 10.83], "O29": [2.5, 4.23, 9.62], "O34": [8.71, 4.4, 6.12], "O40": [9.95, 5.22, 10.88], "O41": [7.47, 3.84, 8.71], "O44": [2.17, 7.19, 1.44], "O49": [7.67, 2.76, 7.79], "O50": [2.98, 0.8, 8.32], "O52": [7.6, 6.23, 10.19], "O60": [5.56, 5.18, 11.08], "O63": [3.37, 4.64, 1.51], "O67": [7.21, 1.28, 10.09], "O71": [1.11, 6.18, 9.58], "O75": [5.02, 1.77, 7.75], "Ta77": [4.62, 6.21, 12.18], "Ta89": [11.43, 4.12, 10.5], "Ta97": [3.49, 2.66, 8.91], "Ta98": [3.25, 5.91, 9.03], "Ta99": [6.34, 5.55, 9.02], "Ta103": [2.08, 10.68, 9.92], "Ta104": [9.43, 3.81, 7.83], "In105": [7.17, 11.4, 8.45]}}, {"charge": "−1", "unpaired_electrons": 1, "carriers": "on or beside the defect", "formation_energy_in_r2scan_ev": 8.45, "correction_included_in_hse06_ev": 0.1, "bonds_of_the_added_In": "O at 2.08, O at 2.09, O at 2.10, O at 2.16, O at 2.16, O at 2.32 Å", "atoms_with_most_spin": [{"atom": "O49", "spin": 0.86, "from_the_added_atom_angstrom": 2.1, "bonds": "Ta at 2.00, In at 2.10 Å"}], "other_minima": [{"uncorrected_energy_over_this_in_hse06_ev": 0.78, "unpaired_electrons": 1}], "unpaired_electrons_tried_in_either_method": [1], "starts": {"HSE06": 3, "r²SCAN": 13}, "largest_force_ev_per_angstrom": 0.031, "relaxed_positions_of_atoms_that_moved_over_0.15_angstrom": {"O2": [6.58, 9.42, 9.01], "O7": [4.63, 2.48, 10.41], "O8": [4.93, 7.05, 9.08], "O15": [3.17, 6.62, 10.83], "O29": [2.51, 4.24, 9.62], "O40": [9.89, 5.21, 10.91], "O41": [7.56, 4.06, 8.79], "O44": [2.19, 7.15, 1.46], "O49": [8.09, 2.23, 7.52], "O50": [3.0, 0.83, 8.32], "O60": [5.54, 5.19, 11.08], "O71": [1.03, 6.11, 9.63], "O75": [5.06, 1.8, 7.75], "Ta77": [4.58, 6.21, 12.19], "Ta97": [3.5, 2.69, 8.91], "Ta98": [3.29, 5.93, 9.02], "In105": [7.17, 11.34, 8.44]}}, {"charge": "−2", "unpaired_electrons": 0, "lowest_of_the_charges_tried_at_fermi_levels": "above 1.64 eV and below 4.62 eV", "formation_energy_in_r2scan_ev": 9.19, "correction_included_in_hse06_ev": 0.29, "bonds_of_the_added_In": "O at 2.02, O at 2.09, O at 2.09, O at 2.16, O at 2.17, O at 2.41 Å", "other_minima": [{"uncorrected_energy_over_this_in_hse06_ev": 0.14, "unpaired_electrons": 0}], "unpaired_electrons_tried_in_either_method": [0], "starts": {"HSE06": 3, "r²SCAN": 12}, "largest_force_ev_per_angstrom": 0.01, "relaxed_positions_of_atoms_that_moved_over_0.15_angstrom": {"O2": [6.6, 9.5, 9.05], "O50": [2.99, 0.9, 8.27], "O59": [1.23, 2.79, 4.55], "O74": [9.14, 10.02, 8.09], "O75": [5.06, 1.84, 7.74], "Ta104": [9.19, 3.57, 7.75], "In105": [7.19, 11.39, 8.41]}}, {"charge": "−3", "unpaired_electrons": 1, "carriers": "some trapped elsewhere in the film", "formation_energy_in_r2scan_ev": 13.1, "correction_included_in_hse06_ev": 0.63, "bonds_of_the_added_In": "O at 2.03, O at 2.09, O at 2.09, O at 2.14, O at 2.17, O at 2.44 Å", "atoms_with_most_spin": [{"atom": "Ta82", "spin": 0.55, "from_the_added_atom_angstrom": 5.9, "bonds": "O at 1.95, O at 2.01, O at 2.06, O at 2.07, O at 2.09, O at 2.17, O at 2.25 Å"}], "other_minima": [{"uncorrected_energy_over_this_in_hse06_ev": 0.23, "unpaired_electrons": 1}], "unpaired_electrons_tried_in_either_method": [1], "starts": {"HSE06": 3, "r²SCAN": 14}, "largest_force_ev_per_angstrom": 0.023, "relaxed_positions_of_atoms_that_moved_over_0.15_angstrom": {"O2": [6.58, 9.5, 9.03], "O4": [2.39, 11.42, 6.06], "O25": [11.02, 8.15, 8.3], "O32": [4.85, 10.02, 7.05], "O39": [10.67, 2.62, 6.79], "O50": [3.0, 0.9, 8.26], "O59": [1.18, 2.81, 4.44], "O65": [4.56, 2.62, 5.39], "O74": [9.15, 10.01, 8.07], "O75": [5.07, 1.86, 7.79], "Ta94": [0.29, 1.24, 5.23], "Ta101": [3.83, 1.09, 6.37], "Ta104": [9.19, 3.58, 7.73], "In105": [7.18, 11.41, 8.41]}}, {"charge": "−4", "unpaired_electrons": 0, "carriers": "on or beside the defect", "lowest_of_the_charges_tried_at_fermi_levels": "above 4.62 eV", "formation_energy_in_r2scan_ev": 16.81, "correction_included_in_hse06_ev": 0.93, "bonds_of_the_added_In": "O at 2.13, O at 2.33, O at 2.37, Ta at 3.07 Å", "other_minima": [{"uncorrected_energy_over_this_in_hse06_ev": 0.32, "unpaired_electrons": 0}, {"uncorrected_energy_over_this_in_hse06_ev": 0.38, "unpaired_electrons": 2, "carriers": "some trapped elsewhere in the film"}], "unpaired_electrons_tried_in_either_method": [0, 2], "starts": {"HSE06": 3, "r²SCAN": 20}, "largest_force_ev_per_angstrom": 0.03, "relaxed_positions_of_atoms_that_moved_over_0.15_angstrom": {"O1": [9.11, 1.25, 5.27], "O2": [6.46, 9.14, 9.02], "O4": [2.4, 11.38, 5.94], "O7": [4.45, 2.4, 10.35], "O8": [4.87, 6.93, 9.09], "O11": [1.7, 2.01, 9.72], "O12": [8.3, 2.19, 1.62], "O14": [2.37, 6.41, 7.55], "O15": [3.16, 6.61, 10.86], "O16": [1.48, -0.26, 0.06], "O19": [10.92, 2.66, 11.85], "O20": [6.11, 3.77, 3.36], "O22": [10.7, 1.53, 3.43], "O25": [11.29, 8.28, 8.35], "O28": [9.83, 2.85, 9.8], "O29": [2.41, 4.19, 9.58], "O30": [5.36, 7.96, 11.65], "O33": [9.74, 0.3, 1.47], "O34": [8.76, 4.52, 6.49], "O35": [7.96, 8.36, 5.9], "O36": [9.01, 10.03, 4.06], "O37": [0.02, 4.29, 8.36], "O43": [-1.48, 10.54, 10.51], "O45": [9.34, 6.52, 8.04], "O49": [8.32, 1.84, 7.68], "O50": [2.91, 0.78, 8.17], "O52": [7.46, 6.38, 10.36], "O53": [1.69, 10.02, 3.04], "O56": [2.66, 3.13, 6.97], "O58": [4.86, 1.65, 1.64], "O59": [1.2, 2.86, 4.47], "O60": [5.49, 5.12, 11.13], "O61": [3.17, 9.09, 9.35], "O63": [3.27, 4.59, 1.51], "O64": [4.86, 10.48, 10.85], "O66": [4.59, 4.52, 8.58], "O67": [7.26, 2.07, 10.97], "O70": [11.15, 10.3, 6.02], "O71": [1.01, 6.08, 9.71], "O72": [6.83, 1.28, 3.61], "O73": [8.71, 3.2, 3.88], "O74": [9.19, 9.78, 7.96], "O75": [4.89, 1.91, 7.67], "Ta77": [4.54, 6.16, 12.24], "Ta79": [4.99, 8.79, 9.91], "Ta85": [8.45, 6.45, 6.34], "Ta87": [0.62, 0.62, 1.49], "Ta88": [5.42, 0.95, -0.09], "Ta90": [8.95, 1.48, -0.06], "Ta91": [9.26, 10.05, 5.98], "Ta93": [8.72, 1.23, 3.21], "Ta94": [0.25, 1.22, 5.21], "Ta97": [3.39, 2.65, 8.79], "Ta98": [3.22, 5.87, 9.04], "Ta99": [6.4, 5.41, 9.12], "Ta103": [2.13, 10.63, 9.85], "Ta104": [9.24, 3.33, 7.91], "In105": [7.06, 11.39, 8.82]}}]}